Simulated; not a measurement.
{"formula": "Gd2TiO5", "space_group": "Pnma", "property": "magnetic ground state among collinear orders", "method": {"name": "r²SCAN", "program": "dft", "known_error": "On compounds whose moments are Gd's in our tests, it told rightly whether a magnet has a net moment or is an antiferromagnet in 74 of 88, and gave a net moment to 14 of the 68 antiferromagnets. Its competing phases and elements may have used any of our builds. Put on one zero, their energies agreed within 0.13 meV per atom in nine of ten, but about one magnetic run in fifty ended in another state."}, "notes": ["The moments are spins alone, and a site's is that within a sphere whose radius is about 0.4 of its atom's shortest bond.", "A label such as Gd1 counts that element's sites, in the structure's order.", "A crystal with this formula and space group has been made, but this one began from another, predicted structure, and needn't have the same arrangement of atoms.", "In a wide-gap oxide of Ti, V, Nb, Ta, Mo or W, the gap in r²SCAN is typically 0 to 15% below the measured edge of absorption, by our tests."], "caution": "Some of these results are doubtful; see the notes after them.", "values": {"magnetic_order": "ferrimagnetic", "kind_of_order_is_decided_in_this_method": false, "net_moment_μB_per_formula_unit": 3.5, "magnetisation_T": 0.38, "site_moments_μB": {"Gd1": [6.84, -6.84], "Gd2": [6.85, -6.85]}, "list_of_orders": [{"order": "spins opposed in half of the Gd1–Gd2 pairs at 3.61 Å, all at 5.23 Å and none of the Gd2–Gd2 pairs at 6.67 Å", "energy_meV_per_magnetic_atom": -3.2}, {"order": "spins opposed in half of the Gd1–Gd2 pairs at 3.61 Å, all at 5.23 Å and all of the Gd2–Gd2 pairs at 6.67 Å", "energy_meV_per_magnetic_atom": -3.2}, {"order": "spins opposed in half of the Gd1–Gd2 pairs at 3.61 Å, none at 5.23 Å and none of the Gd2–Gd2 pairs at 6.67 Å", "energy_meV_per_magnetic_atom": -3.1}, {"order": "spins opposed in all of the Gd1–Gd2 pairs at 3.61 Å, none at 5.23 Å and none of the Gd2–Gd2 pairs at 6.67 Å", "energy_meV_per_magnetic_atom": -3.0}, {"order": "the ground state's order (spins opposed in 3/4 of the Gd1–Gd2 pairs at 3.61 Å, 1/4 at 5.23 Å and none of the Gd2–Gd2 pairs at 6.67 Å)", "energy_meV_per_magnetic_atom": -2.4}, {"order": "parallel spins", "energy_meV_per_magnetic_atom": 0}]}, "structure": {"cell": {"a": 7.558, "b": 3.632, "c": 15.633}, "sites": [["Gd", "4c", 0.1237, 0.25, 0.2398], ["Gd", "4c", 0.1444, 0.25, 0.5743], ["Ti", "4c", 0.1407, 0.25, 0.9178], ["O", "4c", 0.2675, 0.25, 0.8195], ["O", "4c", 0.356, 0.25, 0.9864], ["O", "4c", 0.3912, 0.25, 0.4555], ["O", "4c", 0.391, 0.25, 0.1703], ["O", "4c", 0.4161, 0.25, 0.6476]], "relaxed_in": "r²SCAN", "starting_structure": "a calculated one from the Alexandria database"}, "ground_state": {"method": "r²SCAN", "program": "dft", "energy_above_hull_meV_per_atom": 46}, "notes_on_the_results": {"notes": ["By their coarse meshes of k-points, the list's energies can be several meV off.", "The crystal lies 46 meV per atom above another structure of this formula, one from the Materials Project in space group Pnma too but with its atoms arranged differently.", "The magnetic order is undecided, since the lowest states are too close to rank with confidence. One of them has opposed spins and no net moment, and the values are for another. Spins are opposed in 3/4 of the Gd1–Gd2 pairs at 3.61 Å and in none of the Gd1–Gd1 pairs at 3.63 Å.", "No state is clearly lower than this one, of those found from 48 collinear starts. The list's distances and energies, per Gd, are from rougher runs with fewer k-points, on the structure relaxed from parallel spins. With the full k-points, and relaxed only where that promised a gain, this state lies 2.4 meV per Gd below parallel spins. Relaxing this order promised next to no gain, so its structure is the one to which the parallel start relaxed. The gap depends on the order: in r²SCAN and on the same k-points, another state, with opposed spins and no net moment, has a gap that is 0.05 eV wider. The list leaves out further states, from −3.1 up."]}}